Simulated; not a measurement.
{"formula": "Co3(C2O4)(SeO3)2", "space_group": "C2/m", "property": "Raman spectrum", "method": {"name": "harmonic modes at Γ, from force constants by displacements in r²SCAN+U", "program": "The DFT code, with our own scripts for the modes and their symmetries", "known_error": "In our tests on 11 magnets with a gap, ten of them with a U, half of 62 measured Raman lines were met within 1.2%, and nine in ten within 3.8%."}, "notes": ["Only a few kinds of bond are examined in naming a mode's motion, so it may also stretch others.", "The magnetic order has less symmetry than the atoms, and the modes are averaged over its domains, so any splitting that it causes is left out.", "Scattering by magnons is left out.", "The remaining notes are on the crystal's structure and ground state.", "In our tests on oxides, the gap in r²SCAN with a U missed measured ones by 0.5 eV on average, and was about as often too wide as too narrow.", "r²SCAN+U can choose the wrong magnetic order, or give one to a crystal that really has none."], "structure": {"cell": {"a": 9.212, "b": 6.532, "c": 7.818, "beta": 117.24}, "sites": [["Co", "2a", 0, 0, 0], ["Co", "4i", 0.3085, 0, 0.8186], ["C", "4i", 0.043, 0, 0.4345], ["Se", "4i", 0.3414, 0, 0.2575], ["O", "4i", 0.0508, 0, 0.7444], ["O", "4i", 0.1953, 0, 0.5161], ["O", "4i", 0.4418, 0, 0.1219], ["O", "8j", 0.197, 0.1882, 0.1527]], "relaxed_in": "r²SCAN+U (U = 2.3 eV on Co)", "starting_structure": "a calculated one from the Materials Project"}, "values": {"lines_allowed_by_symmetry": 24, "strongest_line_cm-1": null, "strongest_line_percent_of_area": null, "strongest_line_efficiency_1e-9_per_cm_per_sr": null, "total_efficiency_1e-9_per_cm_per_sr": null, "lines": [{"frequency_cm-1": 86, "symmetry": "Bg", "kinetic_energy_and_motion": "Se 63%, Co 21%, O 17%; shifts SeO₃ groups"}, {"frequency_cm-1": 104, "symmetry": "Bg", "kinetic_energy_and_motion": "O 88%; turns C₂O₄ groups"}, {"frequency_cm-1": 130, "symmetry": "Ag", "kinetic_energy_and_motion": "Co 69%, O 20%"}, {"frequency_cm-1": 155, "symmetry": "Ag", "kinetic_energy_and_motion": "Se 60%, O 21%, Co 19%; shifts SeO₃ groups"}, {"frequency_cm-1": 164, "symmetry": "Bg", "kinetic_energy_and_motion": "O 73%, Co 16%; turns C₂O₄ groups"}, {"frequency_cm-1": 180, "symmetry": "Bg", "kinetic_energy_and_motion": "O 95%"}, {"frequency_cm-1": 200, "symmetry": "Ag", "kinetic_energy_and_motion": "Se 57%, O 32%; shifts SeO₃ groups"}, {"frequency_cm-1": 235, "symmetry": "Ag", "kinetic_energy_and_motion": "O 46%, Co 38%, Se 16%"}, {"frequency_cm-1": 238, "symmetry": "Bg", "kinetic_energy_and_motion": "O 51%, Co 43%"}, {"frequency_cm-1": 269, "symmetry": "Ag", "kinetic_energy_and_motion": "O 64%, Co 28%; stretches Co–O"}, {"frequency_cm-1": 293, "symmetry": "Ag", "kinetic_energy_and_motion": "O 55%, Co 35%; stretches Co–O"}, {"frequency_cm-1": 340, "symmetry": "Bg", "kinetic_energy_and_motion": "O 82%; stretches Co–O"}, {"frequency_cm-1": 358, "symmetry": "Bg", "kinetic_energy_and_motion": "O 99%; stretches Co–O"}, {"frequency_cm-1": 453, "symmetry": "Ag", "kinetic_energy_and_motion": "O 91%; bends SeO₃ groups"}, {"frequency_cm-1": 512, "symmetry": "Ag", "kinetic_energy_and_motion": "O 87%; bends C₂O₄ groups"}, {"frequency_cm-1": 562, "symmetry": "Ag", "kinetic_energy_and_motion": "O 86%; bends SeO₃ groups"}, {"frequency_cm-1": 615, "symmetry": "Ag", "kinetic_energy_and_motion": "O 84%; bends C₂O₄ groups"}, {"frequency_cm-1": 672, "symmetry": "Bg", "kinetic_energy_and_motion": "O 84%, Se 16%; stretches Se–O antisymmetrically"}, {"frequency_cm-1": 727, "symmetry": "Ag", "kinetic_energy_and_motion": "O 86%; stretches Se–O antisymmetrically"}, {"frequency_cm-1": 830, "symmetry": "Ag", "kinetic_energy_and_motion": "O 92%; stretches Se–O symmetrically"}, {"frequency_cm-1": 846, "symmetry": "Bg", "kinetic_energy_and_motion": "C 89%; bends C₂O₄ groups"}, {"frequency_cm-1": 899, "symmetry": "Ag", "kinetic_energy_and_motion": "O 73%, C 26%; stretches C–C"}, {"frequency_cm-1": 1427, "symmetry": "Ag", "kinetic_energy_and_motion": "C 63%, O 37%; stretches C–O symmetrically"}, {"frequency_cm-1": 1637, "symmetry": "Ag", "kinetic_energy_and_motion": "C 76%, O 24%; stretches C–O antisymmetrically"}], "optical_modes_by_where_symmetry_allows_them": {"Raman": "15Ag + 9Bg", "infrared": "9Au + 15Bu"}}, "ground_state": {"method": "r²SCAN+U", "program": "dft", "energy_above_hull_meV_per_atom": 102, "magnetic_order": "antiferromagnetic"}, "notes_on_the_results": {"notes": ["The lines' areas aren't calculated. The DFT code gives a magnet's only in a GGA, and in PBEsol without a U this one has no gap, or almost none.", "A separate calculation of its harmonic spectrum, by frozen waves, found no imaginary mode at its own wavevectors."]}, "run_times": {"this_property": ["r²SCAN+U finite-difference Γ-point phonons with their ground state (34 atoms, 45 k-points, spin-polarised): 33 min on 16 vCPUs (AMD EPYC).", "PBEsol single point (34 atoms, 24 k-points, spin-polarised): 11 s on 16 vCPUs (AMD EPYC).", "Together these used 8.7 vCPU-hours."]}}